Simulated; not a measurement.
{"formula": "Sc8AsP3Te4", "space_group": "R-3m", "property": "orbital make-up of the electronic states", "method": {"name": "r²SCAN, with Löwdin's projections of the states", "program": "our DFT code", "known_error": "In our tests on 61 crystals, our DFT code and VASP agreed within 0.05 eV on a centre and 1 point on a share nine times in ten, but another choice of orbitals often changes a share by 10 to 60% of itself, and typically moves a centre by 0.1 eV, or by 0.3 for an early metal's d and 0.7 for a metal's p."}, "notes": ["Our DFT code projects the states on free atoms' orbitals, made orthogonal by Löwdin's method, and our own script averages over energy, so counts and shares are approximate.", "A shell's centre is the mean energy of the middle 80% of its filled states, over all its element's atoms, and its marks are the means around their 10% and 90% points. Its count includes its share of the bonds, so a formally empty shell has one too.", "Energies are from the Fermi level, and states are counted down to −17 eV. A shell may have gaps between its marks, so its centre is a mean and needn't be a level. Weight in a distant band can pull a mark far out, and the centre too.", "Densities of states are of both spins, and are converged to about 5%, except beside narrow peaks and in dips. Those at the Fermi level are averaged over about 0.1 eV, so beside a steep edge they take in its tail.", "The rest of the states lies in shells that aren't named, such as most elements' outer s, or in no orbital, as between the atoms. Most metals' empty p shells aren't projected on, so their neighbours' counts and shares take in part of that weight.", "The d shell of Sc is wide enough to take in part of the neighbours' states, so its weight in the filled states and at the Fermi level can be too high.", "These states are calculated without spin–orbit coupling, which would split Te 5p."], "structure": {"cell": {"a": 7.846, "c": 19.959}, "sites": [["Sc", "6c", 0, 0, 0.2647], ["Sc", "18h", 0.1636, 0.8364, 0.5972], ["As", "3a", 0, 0, 0], ["P", "9e", 0.5, 0, 0], ["Te", "3b", 0, 0, 0.5], ["Te", "9d", 0.5, 0, 0.5]], "relaxed_in": "r²SCAN", "starting_structure": "a calculated one from the Alexandria database"}, "values": {"filled_shells": {"Sc 3d": {"electrons_per_atom": 1.9, "centre_eV": -2.92, "lower_mark_eV": null, "upper_mark_eV": -0.3}, "As 4s": {"electrons_per_atom": 1.6, "centre_eV": -11.52, "lower_mark_eV": -11.8, "upper_mark_eV": -10.6}, "As 4p": {"electrons_per_atom": 4.1, "centre_eV": -3.39, "lower_mark_eV": -5.1, "upper_mark_eV": -2.4}, "P 3p": {"electrons_per_atom": 4.1, "centre_eV": -3.53, "lower_mark_eV": -5.1, "upper_mark_eV": -2.6}, "Te 5s": {"electrons_per_atom": 1.7, "centre_eV": -12.24, "lower_mark_eV": -12.9, "upper_mark_eV": -11.1}, "Te 5p": {"electrons_per_atom": 4.7, "centre_eV": -3.85, "lower_mark_eV": -5.4, "upper_mark_eV": -2.2}}, "states_at_the_fermi_level_per_eV_per_atom": 0.45, "mean_states_per_eV_per_atom_in_ranges_from_the_fermi_level": {"−1.5 to 0 eV": 0.18, "−0.3 to 0 eV": 0.42, "0 to 0.3 eV": 0.44, "0 to 1.5 eV": 0.77}, "shares_at_the_fermi_level_percent": {"Sc 3d": 86, "Te 5p": 5, "P 3p": 2, "As 4p": 1, "the rest": 7}, "states_at_the_fermi_level_per_eV_per_atom_of_its_element": {"Sc 3d": 0.78, "As 4s": 0.004, "As 4p": 0.059, "P 3p": 0.051, "Te 5s": 0.004, "Te 5p": 0.084}}, "ground_state": {"method": "r²SCAN", "program": "our DFT code", "energy_above_hull_meV_per_atom": 38, "magnetic_order": "none"}, "notes_on_the_results": {"notes": ["Part of Sc 3d lies far down, among the s bands, which pull its lower mark down to −7.6 eV, so that isn't given as a value.", "Within 1.5 eV of the Fermi level the density of states, per eV and atom and averaged over about 0.1 eV, is highest (1.65) at the upper end of that range. Within 1.5 eV of the Fermi level it is lowest (0.048) at −1.20 eV."]}, "run_times": {"this_property": ["Our DFT code, r²SCAN single point with density of states (16 atoms, 6×6×6 k-mesh, 10×10×10 k-mesh for the density of states): 36 s on 16 vCPUs (AMD EPYC)."]}}